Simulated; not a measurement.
{"formula": "LaMg11Pt", "space_group": "C2/m", "property": "optical response and colour of a metal", "method": {"name": "r²SCAN", "program": "dft", "known_error": "In our tests on 21 metals, its reflectance near 633 nm missed the measured one by 4 percentage points in the median, but by 19 to 28 in copper, TiN and AuAl₂, and in an earlier test by 38 in VN."}, "notes": ["The spectrum is that of independent particles, without local fields or spin–orbit coupling. The free electrons' damping isn't calculated, but taken as 0.1 eV. The transitions between bands are smeared by 0.1 eV, and their lifetimes, which would smooth peaks and dips, are left out.", "A reflectance is a flat surface's at normal incidence, and the colour is that of its mirror reflection in daylight. They and ε are means over polarisations. The film is free-standing and has that mean ε, and the sunlight is AM1.5G. The sphere is far smaller than the wavelength, and a value for a range is a mean over photon energy. The dip is the lowest clear local minimum from 390 to 750 nm, and its place is only rough.", "r²SCAN misplaces the f levels of La, so the transitions from or to them are unreliable.", "The lowest plasmon is taken as the first energy at which ε₁ rises through zero with an ε₂ under 2, or under 5 if that zero is sharp. The strongest peak of energy loss can lie far higher. Over 8 eV ε₁ often grazes zero, so the plasmon can be many eV wide, and another zero could have counted. Its energy hasn't been tested against measurement."], "structure": {"cell": {"a": 5.681, "b": 14.369, "c": 7.659, "beta": 110.41}, "sites": [["La", "2a", 0, 0, 0], ["Mg", "2c", 0, 0, 0.5], ["Mg", "4e", 0.25, 0.25, 0], ["Mg", "8j", 0.0972, 0.397, 0.224], ["Mg", "8j", 0.1935, 0.1681, 0.3626], ["Pt", "2d", 0, 0.5, 0.5]], "relaxed_in": "r²SCAN", "starting_structure": "a calculated one from the Alexandria database"}, "values": {"unscreened_plasma_energy_of_free_electrons_eV": 3.96, "least_unscreened_plasma_energy_over_polarisations_eV": 3.59, "polarisation_of_plasmon_and_onset": "in the direction in which the crystal conducts best", "lowest_plasmon_eV": 11.27, "interband_onset_eV": null, "reflectance_percent": {"450 nm": 66, "550 nm": 71, "633 nm": 74, "650 nm": 74}, "permittivity_at_633_nm": {"ε1": -17, "ε2": 18}, "dip_in_reflectance": {"wavelength_nm": 420, "reflectance_percent": 65}, "interband_ε2": {"0.5 eV": 115, "0.75 eV": 69, "1 eV": 45, "1.25 eV": 35, "1.5 eV": 30, "2 eV": 17, "3 eV": 9.6, "5 eV": 2.4}, "plasmonic_quality_−ε1/ε2_at_633_nm": 0.98, "colour_CIELAB": {"L*": 88, "a*": 0, "b*": 4, "C*": 4}, "sunlight_absorbed_by_an_opaque_piece_percent": 27, "daylight_through_a_10_nm_film_percent": 26, "width_of_hyperbolic_range_eV": 0.0, "absorption_of_a_small_sphere_in_water_um2_per_um3": {"400 to 700 nm": 16, "700 to 1350 nm": 3.4}, "mean_interband_ε2_from_800_to_2500_nm": 54}, "ground_state": {"method": "r²SCAN", "program": "dft", "energy_above_hull_meV_per_atom": 25, "magnetic_order": "none"}, "notes_on_the_results": {"notes": ["The free electrons' plasma energy is 3.96 eV (4.5 along a, 3.7 perpendicular to the ab plane and 3.6 along b). The plasmon is given for light polarised in the direction in which the crystal conducts best. With the transitions between bands, the lowest plasmon lies at 11.27 eV, where that polarisation's ε₁ rises through zero and ε₂, with the free electrons' part, is 0.37.", "For light polarised in the direction in which the crystal conducts best, the ε₂ of the transitions between bands is already over 1 at 0.3 eV, the lowest energy that is looked at, so no onset is given. A clear window, in which it stays under 1 just above the plasmon, is looked for only where the plasmon lies under 5 eV.", "At 633 nm, depending on the polarisation, the reflectance runs from 72 to 77%, a contrast of 4 points by the unrounded values.", "The absorption of a small sphere of it in water has no strong, clear peak between 0.5 and 5 eV, but rises to 210 μm² per μm³ by 5 eV. The sphere's plasmon needs ε₁ near −3.5 and a small ε₂."]}, "run_times": {"this_property": ["r²SCAN single point with independent-particle optics (13 atoms, 240 k-points, 100 empty bands, k·p interpolation between the k-points): 15 min on 16 vCPUs (AMD EPYC)."]}}